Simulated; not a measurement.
{"formula": "NiPdPtCu", "space_group": "P4mm", "property": "magnetic moments under pressure", "method": {"name": "r²SCAN, from cells of slightly less and more volume with the shape and atoms relaxed, at 0 K", "program": "dft", "known_error": "In our tests of r²SCAN on three strongly magnetic metals, the net moment's fall with pressure was within 12% of the measured one in two of them, but three times too small in YFe₂, and in 29 crystals whose d ln m/d ln V was 1 or more, another meta-GGA found no magnetic order in half, and typically differed by a factor of two in the rest."}, "notes": ["The values leave out spin–orbit coupling.", "The remaining notes are on the crystal's structure and ground state.", "r²SCAN can give a metal moments that are too large, or that the real one lacks, and can choose the wrong order."], "caution": "Some of these results are doubtful; see the notes after them.", "structure": {"cell": {"a": 2.746, "c": 7.009}, "sites": [["Ni", "1a", 0, 0, 0], ["Pd", "1b", 0.5, 0.5, 0.2461], ["Pt", "1b", 0.5, 0.5, 0.756], ["Cu", "1a", 0, 0, 0.5001]], "relaxed_in": "r²SCAN", "starting_structure": "a calculated one from the Alexandria database"}, "values": {"log_moment_slope_with_log_volume": 0.48, "hydrostatic_bulk_modulus_GPa": 200}, "ground_state": {"method": "r²SCAN", "program": "dft", "energy_above_hull_meV_per_atom": 30, "magnetic_order": "ferromagnetic"}, "notes_on_the_results": {"notes": ["With 2% less and more volume (steps of 0.02 in ln V), and the shape and atoms relaxed, in the same magnetic order, the pressure changes by +4.21 and −3.78 GPa, which is a bulk modulus of 200 GPa. Each 1% of volume changes a by 0.28% and c by 0.44%.", "The integral of the spin density's size, which is 0.45 μB per atom, changes by −0.98% when squeezed and by +0.92% when stretched, so d ln m/d ln V is 0.48. The net moment changes by −0.011 and +0.010 μB per formula unit.", "Its elastic constants didn't settle whether the structure is mechanically stable, and these results are for it with its symmetry kept."]}, "run_times": {"this_property": ["r²SCAN relaxation in a fixed cell, 7 runs (4 atoms, 3,888 k-points, spin-polarised): from 16 s (1 step) to 36 s (2 steps) on 16 vCPUs, summing to 2.8 min."]}}